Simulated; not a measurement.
{"formula": "LaSb3", "space_group": "Pm-3m", "property": "Mössbauer parameters", "of": {"nucleus": "121Sb"}, "method": {"name": "r²SCAN+rVV10", "program": "dft", "known_error": "In our tests its isomer shifts missed 16 measured ones by 0.5 mm/s on average, and its quadrupole couplings missed 83 measured ones of various elements, three of them Sb's, by 10% in the median."}, "notes": ["The parameters are for atoms at rest. Velocities are for the γ ray of 37.13 keV. The coupling is eQVzz, for the ground level's tabulated quadrupole moment Q of −543 mb (Stone, IAEA, INDC(NDS)-0833, 2021).", "The isomer shift is against InSb, from the density at the nucleus by a straight line that is fitted to the measured shifts of 16 sites. In our tests that line put InSb itself at +0.47 mm/s, and not at zero. How well it ranks similar crystals hasn't been tested.", "Spin–orbit coupling is left out, which can move the gradients at and beside Sb. In our tests it moved some heavy elements' by next to nothing, and Bi's in Bi₂Se₃ by over half."], "values": {"sites": {"Sb": {"isomer_shift_mm_per_s": -2.52, "quadrupole_coupling_mm_per_s": -12.94, "Vzz_1e21_V_per_m2": 29.5, "asymmetry": 0, "Vzz_axis": "along ⟨100⟩"}}}, "structure": {"cell": {"a": 4.812}, "sites": [["La", "1a", 0, 0, 0], ["Sb", "3c", 0, 0.5, 0.5]], "relaxed_in": "r²SCAN+rVV10", "starting_structure": "a calculated one from the Alexandria database"}, "ground_state": {"method": "r²SCAN+rVV10", "program": "dft", "energy_above_hull_meV_per_atom": 109, "magnetic_order": "none"}, "notes_on_the_results": {"notes": ["By Löwdin's projections, Sb's valence shell holds 1.74 s and 3.27 p electrons, of which the p orbital along the axis of Vzz holds 0.94 electrons, and the two across it 1.16 each on average. These counts move charge from anions to cations, so they compare only between sites with like neighbours, and to about 0.03 electron. In our tests such counts followed large changes of a gradient, but not always those of about 10%. In a few test crystals an s electron was worth about −19 mm/s of shift, and a p electron +1."]}, "run_times": {"this_property": ["r²SCAN+rVV10 single point with electric field gradients (4 atoms, 9,826 k-points): 5 s on 16 vCPUs (AMD EPYC).", "r²SCAN+rVV10 single point with electric field gradients (4 atoms, 3,456 k-points): 14 s on 4 vCPUs (AMD EPYC).", "r²SCAN+rVV10 single point (4 atoms, 2,048 k-points): 10 s on 4 vCPUs (AMD EPYC).", "Together these used 2.9 vCPU-minutes."]}}